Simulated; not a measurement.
{"material": "Nb₃Au on c-BN(001)", "family": "contacts to nitride semiconductors", "design": {"semiconductor": "c-BN", "face": "(001)", "contact": "Nb3Au"}, "name": "Nb₃Au on c-BN(001)", "semiconductor": "c-BN", "semiconductor_face": "(001)", "contact": "Nb3Au", "contact_structure": "relaxed from COD 1510254", "contact_space_group": "Pm-3n", "spin": "none, so any magnetic order is left out", "terminating_element": null, "segregated_element": null, "method": "Periodic cells of alternating semiconductor and contact, each with two interfaces and its own orientation of the contact, which takes the strain. The learned potential PET-MAD chose each cell's endings and arrangement. Our DFT code then relaxed all but the semiconductor's middle in r²SCAN (PAW, 480 eV). A barrier joins r²SCAN's Fermi level to the bulk's HSE06 band edges through the electrostatic potential in that middle, with spin–orbit coupling in the valence edge. It and the interface energy are means of the cell's two interfaces. The interface energy is against the bulk semiconductor and the strained contact, whose strain energy is the learned potential's, at the chemical potentials given, which are in the middle of any range that is left free, and against the pure element for any added atoms. That with no reservoir has each cell at the potentials that favour it least, of those that the two crystals allow. A relaxation has settled once its forces are under 0.12 eV/Å and the next step promises under 0.03 eV, or once they are under 0.35 eV/Å and two steps have gained under 0.03 eV.", "check_against_measurements": {"summary": "This method failed its comparison with measurements on such contacts. Against published electron barriers of 13 contacts on GaN and AlN, it was 1.16 eV off (root mean square), though studies of n-type and p-type layers differ by more than that among themselves. Within one study, the difference between two contacts was 1.00 eV off, which is worse than the 0.42 eV of predicting none. AlGaN₂, BN, most compounds and interface energies are unchecked. That comparison came before the search was made to favour stoichiometric faces, and a rerun of most of its cases was still worse than predicting none. The calculated gaps of GaN and AlN are 3.15 and 5.61 eV, against a measured 3.43 (Liu et al., MRS Proceedings) and 6.02 (Physical Review B 82, 075208, 2010). So these values are this method's, and aren't known to be a real contact's.", "properties": {}}, "notes": ["every interface is clean and at 0 K; the search lets the outer 3 to 4 Å of each crystal mix, which for a reactive metal can take up most or all of the contact, as that may be only 11 Å thick", "the search is short and can miss the lowest arrangement, and the barriers have no image lowering or band bending", "the k-mesh is shifted to leave out the zone's centre, so states at a band's very edge aren't sampled; a negative barrier means that the Fermi level lies in the band, and its size is rough", "VASP supplied the band edges' small steps from the k-mesh to the true extrema, and the spin–orbit shift", "in choosing the cells, any more or less N than a stoichiometric face has was priced at whichever end of the semiconductor's range of chemical potentials favours it least"], "electron_barrier_eV": 3.51, "hole_barrier_eV": 2.27, "hse06_band_gap_eV": 5.78, "interface_energy_J_per_m2": 3.23, "interface_energy_with_no_reservoir_J_per_m2": 3.25, "values_are": "means over the cells", "cells_without_a_result": 0, "barrier_standard_error_eV": 0.44, "barrier_standard_error_is": "from these cells' scatter", "chemical_potentials_against_the_elements_eV": {"B": -1.32, "N": -1.32, "Nb": -0.09, "Au": -0.26}, "cells": [{"contact_face": "(100)", "contact_strains_percent": [-2.0, -2.0], "area_angstrom2": 26.1, "formula": "Au5B36N36Nb15", "electron_barrier_eV": 3.95, "hole_barrier_eV": 1.83, "interface_energy_J_per_m2": 3.04, "rough_electron_barriers_at_the_semiconductors_upper_and_lower_faces_from_the_field_in_its_middle_eV": [3.39, 4.51], "k_mesh": [6, 6, 1], "largest_force_eV_per_angstrom": 0.323, "relaxation_settled": true, "thickest_mixed_layer_angstrom": 0.0, "contact_atoms": 20, "contact_atoms_over_3.6_angstrom_from_the_semiconductors": 12, "structure_from_the_learned_potential": {"lattice_angstrom": [[5.11, 0.0, 0.0], [0.0, 5.11, 0.0], [-0.014, -2.531, 29.785]], "species": ["Nb", "Nb", "Au", "Nb", "Au", "Nb", "Nb", "B", "B", "N", "N", "N", "N", "B", "B", "B", "B", "N", "N", "N", "N", "B", "B", "B", "B", "N", "N", "N", "N", "B", "B", "B", "B", "N", "N", "N", "N", "B", "B", "B", "B", "N", "N", "N", "N", "B", "B", "B", "B", "N", "N", "N", "N", "B", "B", "B", "B", "N", "N", "N", "N", "B", "B", "B", "B", "N", "N", "N", "N", "B", "B", "B", "B", "N", "N", "N", "N", "B", "B", "Nb", "Au", "Nb", "Nb", "Nb", "Au", "Nb", "Nb", "Nb", "Nb", "Nb", "Au", "Nb"], "cartesian_positions_angstrom": [[3.836, 1.272, -11.202], [3.838, 3.829, -11.201], [1.284, 2.548, -10.799], [1.276, 5.107, -9.423], [3.829, 5.106, -8.786], [2.553, 2.554, -8.054], [0.006, 2.552, -8.054], [0.292, -0.0, -7.13], [2.257, -0.0, -7.129], [2.53, 1.255, -6.309], [0.022, 3.855, -6.308], [0.022, 1.255, -6.309], [2.53, 3.855, -6.309], [3.832, 3.839, -5.445], [3.832, 1.269, -5.446], [1.277, 3.809, -5.402], [1.277, 1.301, -5.403], [3.832, 2.554, -4.53], [3.832, -0.001, -4.51], [1.277, 5.11, -4.497], [1.276, 2.554, -4.495], [2.561, 2.555, -3.613], [2.556, 0.0, -3.612], [5.104, 2.555, -3.613], [5.109, 0.0, -3.611], [2.555, 3.832, -2.71], [2.555, 1.278, -2.71], [5.11, 3.832, -2.71], [5.11, 1.278, -2.71], [3.832, 1.278, -1.807], [3.832, 3.832, -1.807], [1.278, 1.278, -1.807], [1.278, 3.832, -1.807], [3.832, 2.555, -0.903], [3.832, 5.11, -0.903], [1.278, 2.555, -0.903], [1.278, 5.11, -0.903], [0.0, 0.0, 0.0], [0.0, 2.555, 0.0], [2.555, 0.0, 0.0], [2.555, 2.555, 0.0], [0.0, 1.278, 0.903], [0.0, 3.832, 0.903], [2.555, 1.278, 0.903], [2.555, 3.832, 0.903], [1.278, 3.832, 1.807], [1.278, 1.278, 1.807], [3.832, 3.832, 1.807], [3.832, 1.278, 1.807], [1.278, 5.11, 2.71], [1.278, 2.555, 2.71], [3.832, 5.11, 2.71], [3.832, 2.555, 2.71], [2.556, 2.555, 3.609], [2.554, 0.0, 3.606], [0.001, 2.555, 3.609], [0.003, 0.001, 3.606], [2.554, 1.274, 4.511], [5.111, 3.837, 4.511], [5.112, 1.274, 4.511], [2.553, 3.836, 4.51], [3.833, 3.845, 5.404], [1.278, 3.836, 5.41], [3.834, 1.266, 5.404], [1.279, 1.274, 5.41], [3.833, 2.555, 6.279], [1.278, 2.555, 6.311], [3.833, 5.111, 6.324], [1.278, 0.0, 6.324], [5.082, 2.554, 7.189], [2.585, 2.555, 7.189], [0.038, 5.11, 7.248], [2.519, 5.111, 7.248], [5.07, 1.29, 8.122], [2.597, 1.291, 8.121], [2.598, 3.82, 8.121], [5.07, 3.82, 8.121], [3.833, 1.154, 8.95], [3.834, 3.958, 8.952], [1.28, 2.554, 9.335], [3.835, 2.555, 10.746], [0.002, 5.115, 10.883], [2.559, 5.112, 10.896], [1.277, 2.566, 12.071], [1.272, 5.119, 13.516], [3.828, 3.837, 13.384], [3.829, 1.298, 13.393], [1.27, 2.566, 14.767], [0.014, 5.123, 16.174], [2.528, 5.124, 16.173], [3.827, 2.568, 16.007], [1.271, 2.574, 17.5]]}, "structure_relaxed_in_r2scan": {"lattice_angstrom": [[5.11, 0.0, 0.0], [0.0, 5.11, 0.0], [-0.037, -2.45, 29.786]], "species": ["Nb", "Nb", "Au", "Nb", "Au", "Nb", "Nb", "B", "B", "N", "N", "N", "N", "B", "B", "B", "B", "N", "N", "N", "N", "B", "B", "B", "B", "N", "N", "N", "N", "B", "B", "B", "B", "N", "N", "N", "N", "B", "B", "B", "B", "N", "N", "N", "N", "B", "B", "B", "B", "N", "N", "N", "N", "B", "B", "B", "B", "N", "N", "N", "N", "B", "B", "B", "B", "N", "N", "N", "N", "B", "B", "B", "B", "N", "N", "N", "N", "B", "B", "Nb", "Au", "Nb", "Nb", "Nb", "Au", "Nb", "Nb", "Nb", "Nb", "Nb", "Au", "Nb"], "cartesian_positions_angstrom": [[3.837, 1.286, -11.15], [3.84, 3.854, -11.187], [1.285, 2.558, -10.815], [1.284, 5.102, -9.415], [3.84, 5.106, -8.76], [2.553, 2.553, -8.04], [0.015, 2.553, -8.044], [0.261, -0.002, -7.123], [2.308, -0.002, -7.127], [2.539, 1.238, -6.315], [0.03, 3.864, -6.315], [0.027, 1.242, -6.316], [2.537, 3.868, -6.313], [3.839, 3.833, -5.447], [3.839, 1.272, -5.445], [1.282, 3.813, -5.403], [1.282, 1.301, -5.408], [3.838, 2.553, -4.534], [3.836, -0.004, -4.522], [1.279, 5.115, -4.5], [1.283, 2.555, -4.507], [2.563, 2.555, -3.619], [2.558, 0.0, -3.619], [5.113, 2.555, -3.619], [5.112, 0.0, -3.617], [2.555, 3.832, -2.71], [2.555, 1.278, -2.71], [5.11, 3.832, -2.71], [5.11, 1.278, -2.71], [3.832, 1.278, -1.807], [3.832, 3.832, -1.807], [1.278, 1.278, -1.807], [1.278, 3.832, -1.807], [3.832, 2.555, -0.903], [3.832, 5.11, -0.903], [1.278, 2.555, -0.903], [1.278, 5.11, -0.903], [0.0, 0.0, 0.0], [0.0, 2.555, 0.0], [2.555, 0.0, 0.0], [2.555, 2.555, 0.0], [0.0, 1.278, 0.903], [0.0, 3.832, 0.903], [2.555, 1.278, 0.903], [2.555, 3.832, 0.903], [1.278, 3.832, 1.807], [1.278, 1.278, 1.807], [3.832, 3.832, 1.807], [3.832, 1.278, 1.807], [1.278, 5.11, 2.71], [1.278, 2.555, 2.71], [3.832, 5.11, 2.71], [3.832, 2.555, 2.71], [2.553, 2.55, 3.612], [2.554, 0.001, 3.607], [0.002, 2.551, 3.61], [0.0, 0.003, 3.606], [2.547, 1.271, 4.52], [5.106, 3.836, 4.51], [5.105, 1.272, 4.519], [2.549, 3.835, 4.512], [3.829, 3.841, 5.41], [1.271, 3.833, 5.413], [3.828, 1.265, 5.415], [1.27, 1.276, 5.418], [3.833, 2.556, 6.296], [1.271, 2.556, 6.32], [3.829, 5.105, 6.327], [1.274, -0.002, 6.328], [5.078, 2.55, 7.206], [2.583, 2.551, 7.193], [0.031, 5.107, 7.25], [2.515, 5.106, 7.25], [5.071, 1.278, 8.139], [2.592, 1.284, 8.121], [2.591, 3.82, 8.128], [5.071, 3.828, 8.148], [3.819, 1.124, 8.953], [3.818, 3.978, 8.96], [1.287, 2.54, 9.317], [3.826, 2.543, 10.734], [0.006, 5.112, 10.846], [2.592, 5.118, 11.024], [1.249, 2.59, 12.107], [1.215, 5.18, 13.53], [3.795, 3.916, 13.337], [3.795, 1.362, 13.512], [1.247, 2.644, 14.789], [-0.024, 5.231, 16.177], [2.503, 5.231, 16.144], [3.8, 2.703, 16.043], [1.248, 2.667, 17.532]]}}, {"contact_face": "(110)", "contact_strains_percent": [3.9, -2.0], "area_angstrom2": 39.2, "formula": "Au8B57N57Nb26", "electron_barrier_eV": 3.08, "hole_barrier_eV": 2.7, "interface_energy_J_per_m2": 3.42, "k_mesh": [6, 4, 1], "largest_force_eV_per_angstrom": 0.212, "relaxation_settled": true, "thickest_mixed_layer_angstrom": 0.0, "contact_atoms": 34, "contact_atoms_over_3.6_angstrom_from_the_semiconductors": 22, "structure_from_the_learned_potential": {"lattice_angstrom": [[5.11, 0.0, 0.0], [0.0, 7.665, 0.0], [1.966, -0.329, 33.041]], "species": ["Nb", "Nb", "Au", "Au", "Nb", "Nb", "Nb", "Nb", "B", "B", "N", "N", "N", "N", "N", "B", "B", "B", "B", "B", "B", "N", "N", "N", "N", "N", "N", "B", "B", "B", "B", "B", "B", "N", "N", "N", "N", "N", "N", "B", "B", "B", "B", "B", "B", "N", "N", "N", "N", "N", "N", "B", "B", "B", "B", "B", "B", "N", "N", "N", "N", "N", "N", "B", "B", "B", "B", "B", "B", "N", "N", "N", "N", "N", "N", "B", "B", "B", "B", "B", "B", "N", "N", "N", "N", "N", "N", "B", "B", "B", "B", "B", "B", "N", "N", "N", "N", "N", "N", "B", "B", "B", "B", "B", "B", "N", "N", "N", "N", "N", "N", "B", "B", "B", "B", "B", "B", "N", "N", "N", "N", "B", "Nb", "Nb", "Nb", "Nb", "Au", "Au", "Nb", "Nb", "Nb", "Nb", "Nb", "Nb", "Au", "Au", "Nb", "Nb", "Nb", "Nb", "Nb", "Nb", "Au", "Au", "Nb", "Nb", "Nb", "Nb"], "cartesian_positions_angstrom": [[3.902, 4.495, -11.98], [1.302, 2.599, -11.916], [1.395, 5.533, -11.332], [3.858, 1.611, -11.123], [3.898, 6.495, -9.893], [1.167, 0.655, -9.485], [2.554, 3.692, -9.442], [0.0, 3.738, -9.44], [0.968, 5.989, -9.287], [3.997, 1.09, -8.808], [2.972, 0.098, -8.512], [3.815, 5.116, -8.164], [1.288, 2.413, -8.119], [1.258, 5.112, -8.131], [3.863, 2.413, -8.073], [2.56, 5.118, -7.244], [5.078, 5.115, -7.23], [2.27, 0.016, -7.195], [0.031, 2.529, -7.182], [2.552, 2.512, -7.185], [0.399, 0.042, -7.118], [5.108, 6.418, -6.36], [2.527, 6.385, -6.333], [2.553, 3.829, -6.321], [-0.003, 3.834, -6.314], [0.017, 1.264, -6.279], [2.541, 1.268, -6.272], [3.824, 6.414, -5.438], [3.83, 3.831, -5.408], [1.275, 3.836, -5.41], [3.831, 1.253, -5.393], [1.28, 6.377, -5.4], [1.292, 1.285, -5.353], [3.834, 5.118, -4.524], [3.836, 2.551, -4.51], [1.273, 5.112, -4.513], [3.832, -0.008, -4.506], [1.282, 7.654, -4.496], [1.279, 2.563, -4.495], [2.56, -0.007, -3.6], [2.561, 2.561, -3.603], [2.558, 5.113, -3.609], [5.111, -0.011, -3.602], [5.111, 2.559, -3.603], [5.108, 5.117, -3.606], [2.555, 1.278, -2.71], [2.555, 3.832, -2.71], [2.555, 6.387, -2.71], [5.11, 1.278, -2.71], [5.11, 3.832, -2.71], [5.11, 6.387, -2.71], [3.832, 6.387, -1.807], [3.832, 1.278, -1.807], [3.832, 3.832, -1.807], [1.278, 6.387, -1.807], [1.278, 1.278, -1.807], [1.278, 3.832, -1.807], [3.832, 7.665, -0.903], [3.832, 2.555, -0.903], [3.832, 5.11, -0.903], [1.278, 7.665, -0.903], [1.278, 2.555, -0.903], [1.278, 5.11, -0.903], [0.0, 5.11, 0.0], [0.0, 0.0, 0.0], [0.0, 2.555, 0.0], [2.555, 5.11, 0.0], [2.555, 0.0, 0.0], [2.555, 2.555, 0.0], [0.0, 6.387, 0.903], [0.0, 1.278, 0.903], [0.0, 3.832, 0.903], [2.555, 6.387, 0.903], [2.555, 1.278, 0.903], [2.555, 3.832, 0.903], [1.278, 3.832, 1.807], [1.278, 6.387, 1.807], [1.278, 1.278, 1.807], [3.832, 3.832, 1.807], [3.832, 6.387, 1.807], [3.832, 1.278, 1.807], [1.278, 5.11, 2.71], [1.278, 7.665, 2.71], [1.278, 2.555, 2.71], [3.832, 5.11, 2.71], [3.832, 7.665, 2.71], [3.832, 2.555, 2.71], [2.554, 2.561, 3.609], [2.552, 5.117, 3.606], [2.556, 0.004, 3.61], [0.004, 2.552, 3.608], [0.006, 5.107, 3.608], [-0.002, -0.009, 3.611], [2.548, 1.28, 4.511], [0.012, 3.838, 4.505], [2.54, 6.389, 4.52], [5.1, 1.266, 4.515], [2.559, 3.847, 4.508], [5.1, 6.376, 4.531], [3.859, 3.848, 5.387], [3.82, 1.285, 5.397], [1.27, 1.275, 5.398], [1.281, 3.829, 5.411], [1.27, 6.37, 5.427], [3.81, 6.362, 5.426], [3.862, 2.586, 6.268], [1.292, 2.515, 6.301], [3.767, 7.658, 6.317], [1.31, 5.122, 6.349], [1.221, 0.003, 6.35], [3.854, 5.092, 6.354], [2.486, 0.009, 7.111], [2.602, 2.744, 7.142], [2.598, 4.76, 7.194], [0.029, 2.579, 7.211], [4.998, 7.652, 7.302], [0.055, 5.144, 7.322], [0.218, 3.837, 8.057], [4.798, 1.335, 8.154], [4.988, 6.437, 8.195], [2.492, 0.153, 8.533], [3.25, 1.484, 8.523], [2.188, 3.571, 9.227], [3.411, 6.174, 9.718], [4.672, 3.034, 9.757], [0.773, 0.086, 9.858], [0.756, 5.191, 11.086], [3.242, 1.2, 11.152], [3.292, 4.303, 11.962], [0.814, 2.185, 11.983], [4.57, 7.071, 12.774], [2.007, 7.003, 12.86], [3.301, 2.344, 13.775], [0.737, 4.13, 13.773], [3.311, 5.155, 14.738], [0.743, 1.289, 14.713], [3.29, 0.316, 15.542], [0.734, 6.133, 15.548], [4.565, 3.184, 16.496], [2.006, 3.27, 16.482], [3.27, 6.164, 17.485], [0.72, 0.294, 17.472], [3.263, 1.31, 18.302], [0.703, 5.164, 18.334], [3.261, 4.078, 19.152], [0.718, 2.334, 19.208], [4.559, 7.136, 20.183], [1.994, 7.095, 20.171]]}, "structure_relaxed_in_r2scan": {"lattice_angstrom": [[5.11, 0.0, 0.0], [0.0, 7.665, 0.0], [1.939, -0.369, 33.065]], "species": ["Nb", "Nb", "Au", "Au", "Nb", "Nb", "Nb", "Nb", "B", "B", "N", "N", "N", "N", "N", "B", "B", "B", "B", "B", "B", "N", "N", "N", "N", "N", "N", "B", "B", "B", "B", "B", "B", "N", "N", "N", "N", "N", "N", "B", "B", "B", "B", "B", "B", "N", "N", "N", "N", "N", "N", "B", "B", "B", "B", "B", "B", "N", "N", "N", "N", "N", "N", "B", "B", "B", "B", "B", "B", "N", "N", "N", "N", "N", "N", "B", "B", "B", "B", "B", "B", "N", "N", "N", "N", "N", "N", "B", "B", "B", "B", "B", "B", "N", "N", "N", "N", "N", "N", "B", "B", "B", "B", "B", "B", "N", "N", "N", "N", "N", "N", "B", "B", "B", "B", "B", "B", "N", "N", "N", "N", "B", "Nb", "Nb", "Nb", "Nb", "Au", "Au", "Nb", "Nb", "Nb", "Nb", "Nb", "Nb", "Au", "Au", "Nb", "Nb", "Nb", "Nb", "Nb", "Nb", "Au", "Au", "Nb", "Nb", "Nb", "Nb"], "cartesian_positions_angstrom": [[3.89, 4.478, -12.033], [1.369, 2.616, -12.002], [1.35, 5.577, -11.346], [3.91, 1.578, -11.065], [3.898, 6.464, -9.892], [1.209, 0.62, -9.425], [2.591, 3.693, -9.492], [0.038, 3.693, -9.481], [1.015, 5.975, -9.268], [4.022, 1.108, -8.789], [3.02, 0.104, -8.478], [3.824, 5.127, -8.185], [1.306, 2.423, -8.12], [1.26, 5.106, -8.131], [3.875, 2.415, -8.053], [2.564, 5.111, -7.27], [5.086, 5.107, -7.258], [2.335, 0.019, -7.194], [0.047, 2.53, -7.19], [2.561, 2.508, -7.2], [0.329, 0.052, -7.172], [5.101, 6.421, -6.373], [2.526, 6.388, -6.345], [2.559, 3.828, -6.332], [0.011, 3.835, -6.319], [0.027, 1.263, -6.288], [2.549, 1.263, -6.279], [3.824, 6.414, -5.453], [3.836, 3.828, -5.432], [1.285, 3.836, -5.423], [3.84, 1.262, -5.41], [1.274, 6.374, -5.42], [1.294, 1.284, -5.37], [3.829, 5.116, -4.538], [3.831, 2.556, -4.514], [1.27, 5.112, -4.519], [3.833, -0.002, -4.516], [1.278, 7.654, -4.505], [1.276, 2.562, -4.501], [2.556, -0.006, -3.609], [2.556, 2.558, -3.608], [2.555, 5.114, -3.62], [5.111, -0.006, -3.609], [5.106, 2.558, -3.609], [5.102, 5.112, -3.619], [2.555, 1.278, -2.71], [2.555, 3.832, -2.71], [2.555, 6.387, -2.71], [5.11, 1.278, -2.71], [5.11, 3.832, -2.71], [5.11, 6.387, -2.71], [3.832, 6.387, -1.807], [3.832, 1.278, -1.807], [3.832, 3.832, -1.807], [1.278, 6.387, -1.807], [1.278, 1.278, -1.807], [1.278, 3.832, -1.807], [3.832, 7.665, -0.903], [3.832, 2.555, -0.903], [3.832, 5.11, -0.903], [1.278, 7.665, -0.903], [1.278, 2.555, -0.903], [1.278, 5.11, -0.903], [0.0, 5.11, 0.0], [0.0, 0.0, 0.0], [0.0, 2.555, 0.0], [2.555, 5.11, 0.0], [2.555, 0.0, 0.0], [2.555, 2.555, 0.0], [0.0, 6.387, 0.903], [0.0, 1.278, 0.903], [0.0, 3.832, 0.903], [2.555, 6.387, 0.903], [2.555, 1.278, 0.903], [2.555, 3.832, 0.903], [1.278, 3.832, 1.807], [1.278, 6.387, 1.807], [1.278, 1.278, 1.807], [3.832, 3.832, 1.807], [3.832, 6.387, 1.807], [3.832, 1.278, 1.807], [1.278, 5.11, 2.71], [1.278, 7.665, 2.71], [1.278, 2.555, 2.71], [3.832, 5.11, 2.71], [3.832, 7.665, 2.71], [3.832, 2.555, 2.71], [2.554, 2.555, 3.611], [2.553, 5.107, 3.613], [2.555, -0.003, 3.611], [0.002, 2.555, 3.61], [0.003, 5.112, 3.61], [-0.002, -0.006, 3.618], [2.548, 1.275, 4.511], [0.016, 3.837, 4.506], [2.552, 6.384, 4.513], [5.102, 1.276, 4.516], [2.564, 3.834, 4.512], [5.105, 6.378, 4.525], [3.864, 3.852, 5.405], [3.82, 1.287, 5.407], [1.271, 1.277, 5.41], [1.285, 3.846, 5.42], [1.275, 6.364, 5.426], [3.819, 6.355, 5.429], [3.859, 2.585, 6.287], [1.308, 2.524, 6.315], [3.765, 7.654, 6.308], [1.314, 5.128, 6.351], [1.22, -0.006, 6.33], [3.861, 5.093, 6.359], [2.479, -0.014, 7.087], [2.615, 2.776, 7.142], [2.606, 4.848, 7.223], [0.038, 2.586, 7.231], [4.993, 7.651, 7.296], [0.063, 5.152, 7.348], [0.231, 3.838, 8.08], [4.83, 1.328, 8.157], [4.994, 6.449, 8.192], [2.479, 0.161, 8.488], [3.334, 1.387, 8.665], [2.175, 3.638, 9.176], [3.361, 6.244, 9.695], [4.589, 3.089, 9.777], [0.749, 0.113, 9.81], [0.758, 5.243, 11.097], [3.2, 1.209, 11.097], [3.275, 4.37, 11.944], [0.767, 2.195, 11.981], [4.574, 7.096, 12.805], [2.014, 7.065, 12.881], [3.312, 2.348, 13.764], [0.735, 4.144, 13.81], [3.301, 5.161, 14.726], [0.741, 1.317, 14.72], [3.31, 0.323, 15.524], [0.743, 6.164, 15.535], [4.586, 3.263, 16.492], [2.032, 3.225, 16.476], [3.316, 6.176, 17.452], [0.755, 0.336, 17.462], [3.32, 1.318, 18.279], [0.764, 5.17, 18.303], [3.305, 4.144, 19.126], [0.764, 2.312, 19.206], [4.588, 7.084, 20.159], [2.018, 7.132, 20.135]]}}], "run_times": ["structure search with the learned potential PET-MAD, 2 runs (92 to 148 atoms): 557 to 761 s each on 16 vCPUs (Intel Xeon).", "r²SCAN relaxation in our DFT code, 2 runs (92 to 148 atoms): 217 to 319 s each on 16 vCPUs (AMD EPYC).", "r²SCAN single point in our DFT code (92 atoms): 152 s on 16 vCPUs (AMD EPYC).", "r²SCAN single point in our DFT code (148 atoms): 126 s on 16 vCPUs (AMD EPYC)."]}